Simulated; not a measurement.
{"property": "formation energy and charge levels of a defect in a 2D semiconductor or insulator", "host": "monolayer SnS₂ (1T)", "formula": "SnS2", "defect": "S on a site of Sn", "symbol": "S_Sn", "series": ["Atoms on a site of Sn, in monolayer SnS₂, with what is put in changing", "Monolayers with S on the site of a cation, with the host changing"], "method": "Plane-wave PAW DFT in our DFT code, on a free-standing monolayer that repeats only in its plane, with no symmetry and no vibrations. r²SCAN+rVV10 made 73 rough relaxations in a cell of 36 sites at one k-point, from different sites, remade bonds, random moves and net spins, and from the lowest neutral shapes among 120 relaxations in the learned potential PET-MAD and in another. r²SCAN+rVV10 relaxed the lowest few at each charge in the main cell of 108 sites at Γ, and HSE06, which has no dispersion here, relaxed the lowest few of those, and each charge's shape at the next. r²SCAN+rVV10 also tried HSE06's lowest. rev-vdW-DF2 relaxed only r²SCAN+rVV10's lowest, or failing that HSE06's. Each of these three functionals has its own lattice, which is held. Forces were brought under 0.025 eV/Å. The charges from −2 to +2 were tried. The screened hybrid is a single point on HSE06's structure. It is r²SCAN with a share of exact exchange that follows the sheet's calculated screening, from 13% at short range to 100% at long range. Spin–orbit coupling is only in the values that name it, which are single points with any moment along the normal. Each listed charge's lowest state in the main cell was tested by our DFT code's search for lower electronic states. A charged cell is corrected to a lone defect by our own form of the dielectric-slab correction (after Komsa and others, Phys. Rev. X 4, 031044), with r²SCAN+rVV10's static polarisabilities and the far atoms' potentials.", "lab_check_and_known_error": "This kind missed its lab check for levels, sites and ionisation energies, and passed it for the type of doping. The levels were measured by tunnelling in Mo and W dichalcogenides on substrates, while these sheets are free, and are themselves uncertain by 0.1 to 0.35 eV. With spin–orbit shifts added, HSE06's one-electron levels missed 21 measured depths by 0.30 eV on average (14% of the gap, against a mark of 10%), mostly by being shallower, and ordered 87% of clearly different pairs rightly. Its charge transition levels missed 12 by 0.29 eV (15%), the screened hybrid's by 0.27 (14%), and both ordered only 55% rightly. HSE06 had the measured type of doping in 24 of 26 cases, and the site, shape or spin in 10 of 14, some of them measured on thicker crystals, and two hosts' ionisation energies missed by 3% on average. Before doubtful measurements were set aside those were 25 of 29, 10 of 15 and, for three hosts, 6%. No formation energy was checked against a measurement. In r²SCAN+rVV10, and mostly in Mo and W dichalcogenides, a cell about twice as large moved formation energies and levels by 0.02 eV on average (under 1% of the mean energy or gap), though a shallow carrier's can move by 0.2. In that functional VASP repeated 49 formation energies to 0.02 eV on average (0.7% of their mean size), and 99 levels to under 0.01 eV (0.3% of the gap). In 59 cases from across this kind, a search with three times the starts found an HSE06 state that was over 0.1 eV lower (4% of a typical gap) at 10 of 195 charges, by up to 0.85 eV, though at none in a Mo or W dichalcogenide.", "definitions": "A defect counts as named while its guests stay near their sites and no other atom leaves its own by most of a bond. Other defects of the same atoms, such as swaps, weren't searched in full. Charge transition levels are thermodynamic, between the lowest shapes and spins found at each charge, and include the weakly screened energy of charging a sheet in vacuum. Of the band gaps, only the screened hybrid's and G₀W₀'s have that energy too, so a level just beyond another method's edge (a negative depth) can be inside a free sheet's gap. The screened hybrid's depths can be a few tenths of an eV too large, as its gap is mostly wider than G₀W₀'s and lacks spin–orbit coupling. A substrate or a dielectric would narrow the gap, and make donors and acceptors shallower. A carrier spreads over the cell if its mean weight on the outer half of the atoms is over 60% of that on all. A charge that is only such a carrier isn't counted, and a method that doesn't hold a charge has no value for its levels. A defect that is positive at mid-gap acts as a donor, and one that is negative as an acceptor, while a neutral one may still be a deep trap. There two charges are given where a level lies within 0.1 eV, and a neutral defect's spread carrier counts as given up. The screening length is 2π times the in-plane polarisability. One-electron levels are Kohn–Sham eigenvalues above that method's valence band, aligned by the far atoms with no charge correction. They're among the ten bands on either side of the last filled one, less those that spread over the cell. Without spin or spin–orbit coupling each holds two electrons. HSE06's solid reservoirs have r²SCAN+rVV10's cells, which are scaled to its own minimum unless they hold layers, chains or molecules. In a limit that is rich in one of the host's elements, the monolayer sets the other's, and no further compound is considered. A method in which the monolayer is unstable against its elements has no such limits. Heights count from the bent sheet, and nearest atoms are in Å from the defect's middle, with z along the normal. Moments are Hirshfeld's. A small v is a vacancy.", "notes": ["S_Sn(0) is counted, in r²SCAN+rVV10 and the runs that start from it, with another shape. There: One S lies on a site of Sn, with 6 S at 2.44 (×3) and 2.50 (×3) Å.", "The charge +3 wasn't tried, and may be stable too.", "In HSE06 the charge -1 is stable over less than 0.15 eV, which is within the method's error."], "host_values": {"lattice_constants_Å": {"HSE06": [3.66], "r²SCAN+rVV10": [3.655], "rev-vdW-DF2": [3.683]}, "bonds_in_HSE06_Å": {"Sn–S": [2.56]}, "band_gap_eV": {"HSE06": 2.52, "screened hybrid": 3.58, "r²SCAN+rVV10": 1.95, "rev-vdW-DF2": 1.48, "r²SCAN+rVV10 with spin–orbit coupling": 1.96, "G₀W₀ from r²SCAN, on HSE06's structure": 3.38}, "valence_band_from_the_vacuum_eV": {"HSE06": -7.44, "screened hybrid": -8.03, "r²SCAN+rVV10": -7.11, "rev-vdW-DF2": -6.95, "r²SCAN+rVV10 with spin–orbit coupling": -7.11}, "static_screening_length_in_r²SCAN+rVV10_Å": 46.2, "carriers_trapped_by_the_perfect_sheet": {"about": "In the same cells and methods, the sheet with no defect was searched for a pair of holes or of electrons that traps itself, from joined atoms and broken bonds, and in HSE06 for a single carrier, from a few distortions. A positive depth means that they are lower trapped than in the band, and a negative one that the state is metastable. No barrier to trapping was calculated, and none of this was checked against a measurement.", "states": [{"carriers": "two holes", "structure_in_HSE06": "Of the host's atoms, these have drawn together: S–S from 3.66 to 2.11 Å. Of the host's atoms, these have drawn apart: S–Sn from 2.56 to 3.73 Å and S–Sn from 2.56 to 3.74 Å. The sheet bends by 0.2 Å across the cell.", "transition": "(+2/0)", "above_the_valence_band_eV": {"HSE06": 0.08, "screened hybrid": 0.51, "r²SCAN+rVV10": -0.37}}]}, "formation_energy_eV_per_formula_unit": {"HSE06": -1.36, "r²SCAN+rVV10": -1.38, "rev-vdW-DF2": -1.11}}, "formation_energy_when_neutral_eV": {"caution": "Some of these results are doubtful; see the notes after them.", "from α-S and α-Sn": {"HSE06": 3.41, "r²SCAN+rVV10": 3.4, "rev-vdW-DF2": 2.75}, "Sn-rich": {"HSE06": 4.09, "r²SCAN+rVV10": 4.09, "rev-vdW-DF2": 3.31}, "S-rich": {"HSE06": 2.05, "r²SCAN+rVV10": 2.02, "rev-vdW-DF2": 1.65}, "notes_on_the_results": {"caution": ["At the charge 0, r²SCAN+rVV10 has another shape or spin than HSE06, and rev-vdW-DF2 starts from that."]}}, "charge_with_the_Fermi_level_at_mid_gap": {"HSE06": "0", "screened hybrid": "0", "r²SCAN+rVV10": "0", "rev-vdW-DF2": "0"}, "charges_stable_within_the_gap": {"HSE06": [2, 0, -1], "screened hybrid": [2, 0, -1, -2]}, "charge_transition_levels": [{"transition": "(+2/+1)", "from_the_vacuum_eV": {"HSE06": -6.73, "screened hybrid": -6.9, "r²SCAN+rVV10": -6.94, "rev-vdW-DF2": -6.92, "r²SCAN+rVV10 with spin–orbit coupling": -6.93}, "above_the_valence_band_eV": {"HSE06": 0.71, "screened hybrid": 1.12, "r²SCAN+rVV10": 0.18, "rev-vdW-DF2": 0.02, "r²SCAN+rVV10 with spin–orbit coupling": 0.18}, "below_the_conduction_band_eV": {"HSE06": 1.81, "screened hybrid": 2.46, "r²SCAN+rVV10": 1.78, "rev-vdW-DF2": 1.46, "r²SCAN+rVV10 with spin–orbit coupling": 1.78}, "notes_on_the_results": {"caution": ["In HSE06 the charge +1 is never the lowest (negative U)."]}}, {"transition": "(+1/0)", "from_the_vacuum_eV": {"HSE06": -6.95, "screened hybrid": -7.09, "r²SCAN+rVV10": -7.23, "rev-vdW-DF2": -7.18, "r²SCAN+rVV10 with spin–orbit coupling": -7.22}, "above_the_valence_band_eV": {"HSE06": 0.49, "screened hybrid": 0.93, "r²SCAN+rVV10": -0.11, "rev-vdW-DF2": -0.23, "r²SCAN+rVV10 with spin–orbit coupling": -0.11}, "below_the_conduction_band_eV": {"HSE06": 2.03, "screened hybrid": 2.65, "r²SCAN+rVV10": 2.07, "rev-vdW-DF2": 1.72, "r²SCAN+rVV10 with spin–orbit coupling": 2.06}, "notes_on_the_results": {"caution": ["At the charge 0, r²SCAN+rVV10 has another shape or spin than HSE06, and rev-vdW-DF2 starts from that. In HSE06 the charge +1 is never the lowest (negative U)."]}}, {"transition": "(0/-1)", "caution": "Some of these results are doubtful; see the notes after them.", "from_the_vacuum_eV": {"HSE06": -5.01, "screened hybrid": -5.15, "r²SCAN+rVV10": -5.08, "rev-vdW-DF2": -5.05, "r²SCAN+rVV10 with spin–orbit coupling": -5.08}, "above_the_valence_band_eV": {"HSE06": 2.44, "screened hybrid": 2.88, "r²SCAN+rVV10": 2.04, "rev-vdW-DF2": 1.89, "r²SCAN+rVV10 with spin–orbit coupling": 2.03}, "below_the_conduction_band_eV": {"HSE06": 0.09, "screened hybrid": 0.71, "r²SCAN+rVV10": -0.08, "rev-vdW-DF2": -0.41, "r²SCAN+rVV10 with spin–orbit coupling": -0.08}, "notes_on_the_results": {"caution": ["At the charge 0, r²SCAN+rVV10 has another shape or spin than HSE06, and rev-vdW-DF2 starts from that."]}}, {"transition": "(-1/-2)", "from_the_vacuum_eV": {"HSE06": -4.67, "screened hybrid": -4.67, "r²SCAN+rVV10": -4.55, "rev-vdW-DF2": -4.67, "r²SCAN+rVV10 with spin–orbit coupling": -4.55}, "above_the_valence_band_eV": {"HSE06": 2.78, "screened hybrid": 3.35, "r²SCAN+rVV10": 2.56, "rev-vdW-DF2": 2.28, "r²SCAN+rVV10 with spin–orbit coupling": 2.56}, "below_the_conduction_band_eV": {"HSE06": -0.25, "screened hybrid": 0.23, "r²SCAN+rVV10": -0.61, "rev-vdW-DF2": -0.79, "r²SCAN+rVV10 with spin–orbit coupling": -0.6}}, {"transition": "(+2/0)", "caution": "Some of these results are doubtful; see the notes after them.", "from_the_vacuum_eV": {"HSE06": -6.84, "screened hybrid": -7.0, "r²SCAN+rVV10": -7.08, "rev-vdW-DF2": -7.05, "r²SCAN+rVV10 with spin–orbit coupling": -7.08}, "above_the_valence_band_eV": {"HSE06": 0.6, "screened hybrid": 1.03, "r²SCAN+rVV10": 0.03, "rev-vdW-DF2": -0.11, "r²SCAN+rVV10 with spin–orbit coupling": 0.04}, "below_the_conduction_band_eV": {"HSE06": 1.92, "screened hybrid": 2.56, "r²SCAN+rVV10": 1.92, "rev-vdW-DF2": 1.59, "r²SCAN+rVV10 with spin–orbit coupling": 1.92}, "notes_on_the_results": {"caution": ["At the charge 0, r²SCAN+rVV10 has another shape or spin than HSE06, and rev-vdW-DF2 starts from that."]}}], "agreement_of_the_methods": "HSE06, r²SCAN+rVV10 and rev-vdW-DF2 agree on the sign of the formation energy from the elements, and span 0.66 eV, or 19% of the largest. HSE06, screened hybrid, r²SCAN+rVV10 and rev-vdW-DF2 agree on its charge at mid-gap. From the vacuum, the 4 functionals' (+2/+1) levels span 0.21 eV, or 8% of HSE06's gap. From the vacuum, the 4 functionals' (+1/0) levels span 0.28 eV, or 11% of HSE06's gap. From the vacuum, the 4 functionals' (0/-1) levels span 0.14 eV, or 6% of HSE06's gap. From the vacuum, the 4 functionals' (-1/-2) levels span 0.12 eV, or 5% of HSE06's gap. From the vacuum, the 4 functionals' (+2/0) levels span 0.24 eV, or 10% of HSE06's gap.", "states": [{"charge": 2, "method": "HSE06", "net_spin_μB": 0, "structure": "One S lies 0.55 Å beyond the sheet's outer plane of atoms, with 1 S at 2.03 Å and 1 Sn at 2.46 Å. One S lies 0.54 Å along the normal and 0.58 Å sideways from a site of Sn, with 3 S at 2.06 (×2) and 2.08 Å. From it, that site's other neighbours are 2 S at 3.13 Å. A site of S is empty, and around it Sn–Sn is 4.00 Å, against 3.66 Å in the perfect sheet. Those two sites are 2.56 Å apart. Of the host's atoms, these have drawn apart: S–Sn from 2.56 to 3.02 Å, S–Sn from 2.56 to 3.15 Å and S–Sn from 2.56 to 3.34 Å. The sheet bends by 0.2 Å across the cell.", "Bader_charges_e": ["S -0.32", "S +0.23"], "one_electron_levels_in_the_gap_eV": {"HSE06": ["0.31: filled, 91% on S, 9% on Sn"], "r²SCAN+rVV10 with spin–orbit coupling": ["0.32 (×2): filled", "1.76 (×2): empty"]}, "charge_correction_eV": 2.4, "nearest_atoms": ["S -0.75 -1.94 -1.97", "S 0.36 2.32 -0.62", "S -1.22 -3.90 -1.71", "S -1.30 2.94 -1.67", "S 2.04 2.88 -1.69", "S 0.39 3.60 1.02", "Sn -1.55 -1.20 0.24", "S 2.16 0.66 1.35", "S -1.46 0.84 1.46", "Sn 2.44 -1.54 0.36", "S -3.42 -0.18 -1.33", "Sn -1.52 5.06 -0.21", "Sn 2.28 5.05 -0.23", "S 2.31 -3.47 -1.28", "S 0.34 -2.47 1.45", "Sn 0.48 -4.66 0.06", "S 4.04 -0.46 -1.34", "Sn 4.08 1.61 0.15", "Sn -3.45 1.72 0.29", "S 0.38 6.05 -1.59"], "next_states_found": [{"higher_by_eV": {"HSE06": 1.69}, "net_spin_μB": 2, "structure": "One S lies 0.75 Å along the normal and 0.10 Å sideways from a site of Sn, with 3 S at 2.07 Å. From it, that site's other neighbours are 3 S at 3.10 and 3.22 (×2) Å."}]}, {"charge": 1, "method": "HSE06", "net_spin_μB": 1, "structure": "One S lies 0.55 Å beyond the sheet's outer plane of atoms, with 1 S at 2.03 Å and 1 Sn at 2.47 Å. One S lies 0.70 Å along the normal and 0.39 Å sideways from a site of Sn, with 2 S at 2.05 Å. From it, that site's other neighbours are 3 S at 2.71 and 3.12 (×2) Å. A site of S is empty, and around it Sn–Sn is 3.99 Å, against 3.66 Å in the perfect sheet. Those two sites are 2.57 Å apart. Of the host's atoms, these have drawn apart: S–Sn from 2.56 to 3.07 Å and S–Sn from 2.56 to 3.35 Å. The sheet bends by 0.1 Å across the cell.", "largest_moments_μB": ["S 0.46", "S 0.31"], "Bader_charges_e": ["S -0.33", "S +0.14"], "one_electron_levels_in_the_gap_eV": {"HSE06": ["0.29: up, filled, 92% on S, 9% on Sn", "0.60: up, filled, 92% on S, 8% on Sn", "0.29: down, filled, 92% on S, 8% on Sn", "2.05: down, empty, 88% on S, 12% on Sn"], "r²SCAN+rVV10 with spin–orbit coupling": ["0.07 (×2): filled", "0.31 (×2): filled", "0.55: filled", "1.34: empty"]}, "charge_correction_eV": 0.61, "nearest_atoms": ["S -0.74 -1.88 -1.96", "S 0.35 2.19 -0.70", "S -1.22 -3.83 -1.69", "S -1.29 3.00 -1.62", "S 2.04 2.94 -1.62", "Sn -1.55 -1.12 0.24", "S 2.16 0.72 1.39", "S -1.47 0.90 1.48", "S 0.38 3.98 1.34", "Sn 2.42 -1.46 0.38", "S -3.41 -0.11 -1.35", "Sn -1.43 5.06 -0.05", "Sn 2.18 5.05 -0.06", "S 2.30 -3.42 -1.26", "S 0.33 -2.41 1.46", "Sn 0.47 -4.60 0.08", "S 4.01 -0.40 -1.34", "Sn 4.02 1.71 0.12", "Sn -3.41 1.81 0.25"], "next_states_found": [{"higher_by_eV": {"HSE06": 0.31}, "net_spin_μB": 1, "structure": "One S lies 0.68 Å along the normal and 0.09 Å sideways from a site of Sn, with 3 S at 2.06 and 2.09 (×2) Å. From it, that site's other neighbours are 3 S at 3.09 and 3.14 (×2) Å. The sheet bends by 0.2 Å across the cell."}, {"higher_by_eV": {"HSE06": 0.54}, "net_spin_μB": 1, "structure": "One S lies 0.24 Å along the normal from a site of Sn, with 3 S at 2.18 Å. From it, that site's other neighbours are 3 S at 2.63 Å. Around a taken site of Sn, S–S has closed from 3.66 to 3.17 Å and S–S has closed from 3.66 to 3.18 Å (×2)."}]}, {"charge": 0, "method": "HSE06", "net_spin_μB": 0, "structure": "One S lies 0.57 Å along the normal from a site of Sn, with 3 S at 2.10 Å. From it, that site's other neighbours are 3 S at 3.05 Å. The sheet bends by 0.2 Å across the cell.", "Bader_charges_e": ["S +0.30"], "one_electron_levels_in_the_gap_eV": {"HSE06": ["0.04: filled, 94% on S, 6% on Sn", "0.17 (×2): filled, 94% on S, 6% on Sn"], "r²SCAN+rVV10 with spin–orbit coupling": ["0.10 (×2): filled"]}, "nearest_atoms": ["S 0.00 0.00 -0.41", "S 1.62 0.94 -1.36", "S 0.00 -1.88 -1.36", "S -1.62 0.94 -1.36", "S 0.00 2.23 1.66", "S 1.93 -1.12 1.67", "S -1.93 -1.12 1.67", "Sn -1.75 3.21 0.27", "Sn 1.90 -3.12 0.27", "Sn 3.65 -0.09 0.27", "Sn 1.75 3.21 0.27", "Sn -1.90 -3.12 0.27", "Sn -3.65 -0.09 0.27"], "next_states_found": [{"higher_by_eV": {"HSE06": 0.53}, "net_spin_μB": 0, "structure": "One S lies 0.55 Å beyond the sheet's outer plane of atoms, with 1 S at 2.03 Å and 1 Sn at 2.47 Å. One S lies 0.89 Å along the normal and 0.17 Å sideways from a site of Sn, with 2 S at 2.08 Å. From it, that site's other neighbours are 3 S at 3.16 (×2) and 3.31 Å. A site of S is empty, and around it Sn–Sn is 3.98 Å, against 3.66 Å in the perfect sheet. Those two sites are 2.56 Å apart. Of the host's atoms, these have drawn apart: S–Sn from 2.56 to 3.36 Å. The sheet bends by 0.2 Å across the cell."}]}, {"charge": -1, "method": "HSE06", "net_spin_μB": 1, "structure": "One S lies 0.54 Å along the normal and 0.23 Å sideways from a site of Sn, with 2 S at 2.08 Å. From it, that site's other neighbours are 4 S at 2.81 and 3.05 (×3) Å. The sheet bends by 0.1 Å across the cell.", "largest_moments_μB": ["S 0.38", "S 0.32", "S 0.07"], "Bader_charges_e": ["S +0.22"], "one_electron_levels_in_the_gap_eV": {"HSE06": ["0.07: up, filled, 93% on S, 7% on Sn", "0.27: up, filled, 94% on S, 6% on Sn", "0.32: up, filled, 95% on S, 6% on Sn", "1.10: up, filled, 93% on S, 7% on Sn", "0.09: down, filled, 93% on S, 7% on Sn", "0.26: down, filled, 94% on S, 6% on Sn", "0.32: down, filled, 95% on S, 5% on Sn", "0.47: down, filled, 94% on S, 5% on Sn", "2.37: down, empty, 85% on S, 15% on Sn"], "r²SCAN+rVV10 with spin–orbit coupling": ["0.12: filled", "0.29 (×2): filled", "0.32 (×2): filled", "0.42: filled", "1.17: filled", "1.86: empty"]}, "charge_correction_eV": 0.6, "nearest_atoms": ["S 0.00 0.00 -0.43", "S 1.62 0.89 -1.37", "S -1.62 0.89 -1.37", "S 1.89 -1.37 1.54", "S -1.89 -1.37 1.53", "S 0.00 -2.58 -1.53", "S 0.00 2.15 1.74", "Sn -1.76 3.00 0.26", "Sn 1.76 3.00 0.26", "Sn 1.80 -3.35 0.06", "Sn -1.80 -3.35 0.06", "Sn -3.62 -0.31 0.20", "Sn 3.62 -0.31 0.20"], "next_states_found": [{"higher_by_eV": {"HSE06": 0.17}, "net_spin_μB": 1, "structure": "One S lies 0.35 Å sideways from a site of Sn, with 2 S at 2.12 Å. From it, that site's other neighbours are 4 S at 2.88 Å."}]}, {"charge": -2, "method": "HSE06", "net_spin_μB": 0, "structure": "One S lies 0.56 Å along the normal and 0.33 Å sideways from a site of Sn, with 2 S at 2.08 Å. From it, that site's other neighbours are 4 S at 3.05 (×2), 3.21 and 3.24 Å. The sheet bends by 0.2 Å across the cell.", "Bader_charges_e": ["S +0.10"], "one_electron_levels_in_the_gap_eV": {"HSE06": ["0.13: filled, 93% on S, 7% on Sn", "0.21: filled, 92% on S, 8% on Sn", "0.24: filled, 93% on S, 7% on Sn", "0.39: filled, 93% on S, 7% on Sn", "0.46: filled, 95% on S, 5% on Sn", "0.58: filled, 94% on S, 6% on Sn", "1.41: filled, 92% on S, 8% on Sn"], "r²SCAN+rVV10 with spin–orbit coupling": ["0.12 (×2): filled", "0.19 (×2): filled", "0.29 (×2): filled", "0.45 (×2): filled", "0.48 (×2): filled", "0.65 (×2): filled", "1.45 (×2): filled"]}, "charge_correction_eV": 2.41, "nearest_atoms": ["S 0.00 0.00 -0.49", "S 1.64 0.93 -1.36", "S -1.64 0.93 -1.36", "S 1.86 -1.49 1.41", "S -1.86 -1.49 1.41", "S 0.00 2.19 1.86", "S 0.00 -2.98 -1.76", "Sn -1.75 2.90 0.31", "Sn 1.75 2.90 0.31", "Sn 1.75 -3.45 -0.11", "Sn -1.75 -3.45 -0.11", "Sn -3.58 -0.40 0.13", "Sn 3.58 -0.40 0.13"], "next_states_found": [{"higher_by_eV": {"HSE06": 0.13}, "net_spin_μB": 0, "structure": "One S lies 0.37 Å sideways from a site of Sn, with 2 S at 2.11 Å. From it, that site's other neighbours are 4 S at 2.90 (×2) and 3.21 (×2) Å. The sheet bends by 0.3 Å across the cell."}]}], "lowest_neutral_shapes_of_the_search": [{"method": "r²SCAN+rVV10, roughly, in the small cell", "above_the_lowest_eV": 0.0, "net_spin_μB": 0, "structure": "One S lies on a site of Sn, with 6 S at 2.43, 2.46 (×2), 2.47, 2.49 and 2.51 Å."}, {"method": "r²SCAN+rVV10, roughly, in the small cell", "above_the_lowest_eV": 0.88, "net_spin_μB": 0, "structure": "One S lies 0.54 Å beyond the sheet's outer plane of atoms, with 1 S at 2.05 Å and 1 Sn at 2.47 Å. One S lies 0.93 Å along the normal and 0.14 Å sideways from a site of Sn, with 2 S at 2.08 and 2.10 Å. From it, that site's other neighbours are 3 S at 3.13, 3.16 and 3.31 Å. A site of S is empty, and around it Sn–Sn is 3.93 Å, against 3.66 Å in the perfect sheet. Those two sites are 2.57 Å apart. Of the host's atoms, these have drawn apart: S–Sn from 2.57 to 3.29 Å."}, {"method": "r²SCAN+rVV10, roughly, in the small cell", "above_the_lowest_eV": 1.28, "net_spin_μB": 0, "structure": "One S lies 1.06 Å along the normal and 0.74 Å sideways from a site of Sn, with 2 S at 2.06 and 2.09 Å. From it, that site's other neighbours are 4 S at 2.88, 3.52, 3.69 and 3.72 Å. Of the host's atoms, these have drawn together: S–S from 3.66 to 2.09 Å. Of the host's atoms, these have drawn apart: S–Sn from 2.57 to 3.14 Å and S–Sn from 2.57 to 3.59 Å. The sheet bends by 0.3 Å across the cell."}, {"method": "r²SCAN+rVV10, roughly, in the small cell", "above_the_lowest_eV": 1.51, "net_spin_μB": 0, "structure": "One S lies 0.83 Å outwards and 0.81 Å sideways from a site of S, with 1 S at 2.01 Å and 1 Sn at 2.54 Å. From it, that site's other neighbours are 1 Sn at 4.01 Å. One S lies 0.59 Å beyond the sheet's outer plane of atoms, bridging two atoms, with 2 S at 2.01 and 2.16 Å. A site of Sn is empty, and around it S–S is 2.14, 3.36, 3.39, 3.60, 3.74 (×2), 3.83 and 3.88 Å, against 3.61 and 3.66 Å in the perfect sheet. Those two sites are 2.57 Å apart. Of the host's atoms, these have drawn together: S–S from 3.61 to 2.14 Å. The sheet bends by 0.3 Å across the cell."}], "run_times": ["r²SCAN+rVV10 single point in our DFT code (36 atoms): 12 s on 4 vCPUs (AMD EPYC).", "r²SCAN+rVV10 rough relaxations of the search, up to eight in turn, in our DFT code, 17 runs (36 atoms): 28 to 794 s each on 4 vCPUs (AMD EPYC, Intel Xeon).", "relaxations with a learned potential, and not DFT (36 atoms): 9 s on one shared H100.", "relaxations with the learned potential PET-MAD, and not DFT (36 atoms): 138 s on 16 vCPUs (AMD EPYC).", "r²SCAN+rVV10 single point in our DFT code, 7 runs (108 atoms): 27 to 82 s each on 16 vCPUs (AMD EPYC).", "r²SCAN+rVV10 relaxation in our DFT code, 16 runs (108 atoms): 67 to 183 s each on 16 vCPUs (AMD EPYC, Intel Xeon).", "HSE06 single point in our DFT code (108 atoms): 14 s on one H100.", "HSE06 relaxation in our DFT code, 18 runs (108 atoms): 12 to 24 s each on one H200.", "HSE06 relaxation in our DFT code, 4 runs (108 atoms): 16 to 26 s each on one H100.", "HSE06 search for a lower electronic state in our DFT code, 3 runs (108 atoms): 26 to 37 s each on one H100.", "r²SCAN+rVV10 search for a lower electronic state in our DFT code, 7 runs (108 atoms): 96 to 646 s each on 16 vCPUs (AMD EPYC, Intel Xeon).", "screened hybrid single point in our DFT code (108 atoms): 26 s on one H200.", "screened hybrid single point with a search for a lower electronic state in our DFT code, 2 runs (108 atoms): 39 to 69 s each on one H200.", "rev-vdW-DF2 single point in our DFT code (108 atoms): 23 s on 16 vCPUs (AMD EPYC).", "rev-vdW-DF2 relaxation with a search for a lower electronic state in our DFT code, 5 runs (108 atoms): 64 to 213 s each on 16 vCPUs (AMD EPYC).", "r²SCAN+rVV10 spin–orbit single point in our DFT code (108 atoms): 13 s on one H200.", "r²SCAN+rVV10 spin–orbit single point with a search for a lower electronic state in our DFT code, 4 runs (108 atoms): 11 to 21 s each on one H200.", "screened hybrid single point with a search for a lower electronic state in our DFT code, 3 runs (108 atoms): 37 to 67 s each on one H100.", "r²SCAN+rVV10 spin–orbit single point with a search for a lower electronic state in our DFT code (108 atoms): 24 s on one H100.", "HSE06 search for a lower electronic state in our DFT code, 2 runs (108 atoms): 27 to 28 s each on one H200."]}